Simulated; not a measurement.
{"formula": "La3CoRu", "space_group": "P2_1/m", "property": "magnetic ordering temperature, exchange couplings and magnons", "method": {"name": "r²SCAN linear response, with a classical Monte Carlo", "program": "The DFT code and UppASD 6.0.2"}, "notes": ["These values belong to the calculated collinear order, which may well not be the real one, and another order would have others.", "The spins are turned slightly, with all the electrons free to relax, and the energy is mapped on E = −Σ J e·e over pairs of unit vectors, so a positive J favours parallel spins.", "The Curie–Weiss temperature is much rougher than an ordering temperature, and can have the wrong sign where couplings compete.", "A coupling's neighbours are the number of such pairs that an atom of its first site has, on average.", "An element's sites are numbered as they come in the structure.", "The remaining notes are on the crystal's structure and ground state.", "r²SCAN puts the magnetic metals Cr, Fe and Co too low in energy beside many of their compounds, so one that has been made can seem unstable, most of all where that element is among its competing phases.", "r²SCAN can give a metal moments that are too large, or that the real one lacks, and can choose the wrong order."], "caution": "Some of these results are doubtful; see the notes after them.", "values": {"neel_temperature_K": 166, "mean_field_temperature_K": 834, "curie_weiss_temperature_K": 826, "model_keeps_the_order": true, "magnon_bandwidth_meV": null, "mean_spins_with_what_they_induce_μB": {"Co": 0.61}, "chief_couplings": [{"pair": "Co–Co", "distance_Å": 2.34, "neighbours": 2, "spins": "parallel", "J_meV": 93.0}, {"pair": "Co–Co", "distance_Å": 4.66, "neighbours": 2, "spins": "parallel", "J_meV": 10.3}, {"pair": "Co–Co", "distance_Å": 6.99, "neighbours": 2, "spins": "parallel", "J_meV": 1.7}, {"pair": "Co–Co", "distance_Å": 7.15, "neighbours": 2, "spins": "opposed", "J_meV": -0.8}, {"pair": "Co–Co", "distance_Å": 8.57, "neighbours": 2, "spins": "parallel", "J_meV": 0.6}]}, "structure": {"cell": {"a": 7.151, "b": 4.659, "c": 8.401, "beta": 114.73}, "sites": [["La", "2e", 0.0407, 0.25, 0.3591], ["La", "2e", 0.3035, 0.25, 0.9517], ["La", "2e", 0.594, 0.25, 0.6873], ["Co", "2e", 0.9876, 0.25, -0.0121], ["Ru", "2e", 0.6935, 0.25, 0.3613]], "relaxed_in": "r²SCAN", "starting_structure": "a calculated one from the Alexandria database"}, "ground_state": {"method": "r²SCAN", "program": "dft", "energy_above_hull_meV_per_atom": 82, "magnetic_order": "antiferromagnetic", "kind_of_order_is_decided_in_this_method": false}, "notes_on_the_results": {"notes": ["In this calculation it is a metal. The moment on La2 (0.19 μB) counts as induced, and not as a spin. Induced moments are by Hirshfeld's partitioning.", "All of one atom's couplings add up to: Co +215 meV. In such a sum each counts as positive where it favours this order. The model fades them out between 12 and 24 Å, and each sum is of the faded ones, though the chief couplings are given whole. In the model, parallel spins lie 0.80 meV per spin above this order, with the structure held.", "Cooled in UppASD, the model ends in a spiral or canted state, 0.24 meV per spin below this order. That gain is only 0.2% of the cooled state's energy. In that state the Co–Co pairs at 8.60 Å that are opposed in this order have a mean cosine of −0.04, and the Co–Co pairs at 9.61 Å that are opposed in this order have a mean cosine of −0.04. It differs only in how its layers are stacked, so it counts as the same.", "In one direction its order has next to no stiffness, since its layers or chains are hardly coupled or since couplings cancel, and a lone layer or chain of such spins never quite orders. So the Monte Carlo's figure is only an estimate: the temperature at which the order spreads across the finite sample that was simulated, or across one of its layers. Whether and where the real crystal orders would depend on its anisotropy and on quantum fluctuations, which are left out.", "Since this order isn't stable in the model, it has no magnons.", "The response is on a k-mesh of 180 points, with a smearing of 0.1 eV.", "Moments this small change their size as they turn, which the model leaves out, so the temperatures may be wrong by a factor of two or more.", "A metal's distant couplings converge slowly. In our test on 142 metals of up to 16 atoms, by the force theorem, a k-mesh 1.5 times as fine, with the couplings faded out by 36 Å, changed the mean-field temperature by a median 1%. It changed those stiffnesses and magnon speeds that we would give as values by a median 3%, and one in ten by over 14%, and it reversed the order's stability against small turns in 9 of the metals.", "The remaining notes are on the crystal's structure and ground state.", "The magnetic order is undecided, since the lowest states are too close to rank with confidence."]}, "run_times": {"this_property": ["r²SCAN single point (20 atoms, 30 k-points, spin-polarised, light settings): 15 s on 16 vCPUs (Intel Xeon).", "r²SCAN single point with exchange couplings (20 atoms, 180 k-points, spin-polarised): 10 min on 16 vCPUs (Intel Xeon).", "UppASD, classical Heisenberg Monte Carlo temperature scan with the model's ground state (4 spins and 916 couplings per cell, supercells of some thousands of spins): 13 min on 2 vCPUs (Intel Xeon).", "UppASD, classical Heisenberg Monte Carlo temperature scan with the model's ground state, repeated with runs 16 times as long (4 spins and 916 couplings per cell, supercells of some thousands of spins): 18 min on 16 vCPUs (AMD EPYC).", "Together these used 8.0 vCPU-hours."]}}